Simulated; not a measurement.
{"formula": "Pd4CuAs2", "space_group": "P4/mmm", "property": "optical response and colour of a metal", "method": {"name": "r²SCAN", "program": "dft", "known_error": "In our tests on 21 metals, its reflectance near 633 nm missed the measured one by 4 percentage points in the median, but by 19 to 28 in copper, TiN and AuAl₂, and in an earlier test by 38 in VN."}, "notes": ["The spectrum is that of independent particles, without local fields or spin–orbit coupling. The free electrons' damping isn't calculated, but taken as 0.1 eV. The transitions between bands are smeared by 0.1 eV, and their lifetimes, which would smooth peaks and dips, are left out.", "A reflectance is a flat surface's at normal incidence, and the colour is that of its mirror reflection in daylight. They and ε are means over polarisations. The film is free-standing and has that mean ε, and the sunlight is AM1.5G. The sphere is far smaller than the wavelength, and a value for a range is a mean over photon energy.", "The lowest plasmon is taken as the first energy at which ε₁ rises through zero with an ε₂ under 2, or under 5 if that zero is sharp. The strongest peak of energy loss can lie far higher. Over 8 eV ε₁ often grazes zero, so the plasmon can be many eV wide, and another zero could have counted. Its energy hasn't been tested against measurement."], "values": {"unscreened_plasma_energy_of_free_electrons_eV": 5.06, "least_unscreened_plasma_energy_over_polarisations_eV": 4.87, "polarisation_of_plasmon_and_onset": "none, as they are those of the mean ε", "lowest_plasmon_eV": 13.96, "interband_onset_eV": null, "reflectance_percent": {"450 nm": 47, "550 nm": 49, "633 nm": 55, "650 nm": 56}, "permittivity_at_633_nm": {"ε1": -4.6, "ε2": 15}, "interband_ε2": {"0.5 eV": 45, "0.75 eV": 36, "1 eV": 29, "1.25 eV": 25, "1.5 eV": 22, "2 eV": 14, "3 eV": 12, "5 eV": 5.7}, "plasmonic_quality_−ε1/ε2_at_633_nm": 0.31, "colour_CIELAB": {"L*": 76, "a*": 4, "b*": 4, "C*": 6}, "sunlight_absorbed_by_an_opaque_piece_percent": 40, "daylight_through_a_10_nm_film_percent": 33, "width_of_hyperbolic_range_eV": 0.0, "absorption_of_a_small_sphere_in_water_um2_per_um3": {"400 to 700 nm": 19, "700 to 1350 nm": 6.0}, "mean_interband_ε2_from_800_to_2500_nm": 30}, "structure": {"cell": {"a": 4.079, "c": 6.513}, "sites": [["Pd", "4i", 0, 0.5, 0.2681], ["Cu", "1a", 0, 0, 0], ["As", "1b", 0, 0, 0.5], ["As", "1c", 0.5, 0.5, 0]], "relaxed_in": "r²SCAN", "starting_structure": "a calculated one from the Alexandria database"}, "ground_state": {"method": "r²SCAN", "program": "dft", "energy_above_hull_meV_per_atom": 92, "magnetic_order": "none"}, "notes_on_the_results": {"notes": ["The free electrons' plasma energy is 5.06 eV (4.9 across c and 5.4 along c). The mean ε₁ first rises through zero at 2.41 eV, but with an ε₂ of 12 that is too damped to count as a plasmon. The lowest zero that is sharp, or has little loss, is the plasmon at 13.96 eV.", "Up to 8 eV, the mean ε₂ of the transitions between bands has a local peak of 6.4 at 6.4 eV. It is already over 1 at 0.3 eV, the lowest energy that is looked at, so no onset is given. A clear window, in which it stays under 1 just above the plasmon, is looked for only where the plasmon lies under 5 eV.", "At 633 nm, by axis, ε is −1.7 + 14i across c and −10 + 17i along c. Depending on the polarisation, it reflects 50% across c and 66% along c, a contrast of 15 points by the unrounded values.", "The absorption of a small sphere of it in water has no strong, clear peak between 0.5 and 5 eV, but rises to 78 μm² per μm³ by 5 eV. The sphere's plasmon needs ε₁ near −3.5 and a small ε₂.", "From 5.43 eV to 6.85 eV, ε₁ is negative for one polarisation and positive for another, and that is the widest of several such stretches. But to count as hyperbolic it has to be larger in size than ε₂ in both, and no such range is 0.05 eV wide. Within that stretch it comes nearest at 6.35 eV, where ε is 1.3 + 6.5i across c and −1.2 + 6.1i along c."]}, "run_times": {"this_property": ["r²SCAN single point with independent-particle optics (7 atoms, 576 k-points, 117 bands, k·p interpolation between the k-points): 2.1 min on 4 vCPUs (Intel Xeon)."]}}